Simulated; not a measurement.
{"formula": "RhAl3", "space_group": "P6_3/mmc", "property": "relaxed structure and formation energy", "method": {"name": "r²SCAN", "program": "dft", "known_error": "On alloys and other crystals with few anions or none in our tests, it missed measured formation enthalpies by 0.05 eV per atom and volumes by 1.5% on average. Its competing phases and elements may have used any of our builds. Put on one zero, their energies agreed within 0.13 meV per atom in nine of ten, but about one magnetic run in fifty ended in another state."}, "notes": ["A learned potential took the relaxation's first steps, and DFT finished it. No distortion of lower symmetry was looked for, except any that an order of spins or orbitals brings, so the crystal may be unstable against one.", "The hull is built from a list of measured and predicted phases of these elements, in the same method. Most of those were relaxed by a learned potential and then loosely by DFT, which in a few left the potential's cell as it was.", "In our tests the cohesive energies of 22 transition metals missed by 0.4 eV per atom on average, and a compound carries its elements' errors in proportion.", "The states at the Fermi level are averaged over about 0.1 eV.", "A label such as Al1 counts that element's sites, in the structure's order.", "The formation energy is relative to fcc Rh and fcc Al."], "structure": {"cell": {"a": 4.255, "c": 7.746}, "sites": [["Rh", "2c", "1/3", "2/3", 0.25], ["Al", "2b", 0, 0, 0.25], ["Al", "4f", "1/3", "2/3", 0.5788]], "relaxed_in": "r²SCAN", "before_relaxation": {"source": "a calculated one from the Alexandria database", "space_group": "P6_3/mmc", "cell": {"a": 4.284, "c": 7.787}, "sites": [["Rh", "2c", "1/3", "2/3", 0.25], ["Al", "2b", 0, 0, 0.25], ["Al", "4f", "1/3", "2/3", 0.5786]]}}, "values": {"formation_energy_eV_per_atom": -0.695, "energy_above_hull_meV_per_atom": 5, "cohesive_energy_eV_per_atom": 4.75, "band_gap_eV": 0.0, "states_at_fermi_level_per_eV_per_atom": 0.17, "unenhanced_sommerfeld_coefficient_mJ_per_K2_per_mol_of_atoms": 0.39, "density_g_per_cm3": 5.03, "volume_Å3_per_atom": 15.18, "magnetic_order": "none", "dimensions_of_bonding": 3, "is_polar": false, "nearest_neighbours_Å": {"Rh–Al": 2.46}, "neighbours": {"Rh": "11 Al (3 at 2.46, 2 at 2.55 and 6 at 2.79 Å)", "Al1": "3 Rh at 2.46 Å and 6 Al at 2.79 Å", "Al2": "4 Rh (1 at 2.55 and 3 at 2.79 Å) and 7 Al (1 at 2.65, 3 at 2.74 and 3 at 2.79 Å)"}, "lowest_mixture_of_other_formulas": [{"formula": "Rh2Al5", "space_group": "P6_3/mmc", "share_of_atoms": 0.656, "formation_energy_eV_per_atom": -0.797, "structure_is_from": "the Materials Project"}, {"formula": "Rh2Al9", "space_group": "P2_1/c", "share_of_atoms": 0.344, "formation_energy_eV_per_atom": -0.517, "structure_is_from": "the Materials Project"}], "energy_above_that_mixture_meV_per_atom": 5}, "notes_on_the_results": {"notes": ["Learned potentials relaxed some other structures of this formula and put them higher, and DFT didn't calculate them, so one may still be lower. The nearest are in space groups Cmcm and P4_2/mnm, and are estimated to lie about 30 and 100 meV per atom higher.", "The relaxed crystal is itself among the listed phases, one built by analogy with a form of IrAl₃.", "No moments survive from a start with parallel spins."]}, "run_times": {"relaxation_and_ground_state": ["The learned potential PET-MAD, first guess at the structure, which DFT may not use (8 atoms): 11 s on 4 vCPUs (Intel Xeon).", "r²SCAN single point, 4 runs (8 atoms): from 5 s (320 k-points, light settings) to 9 s (1,008 k-points) on 4 vCPUs (AMD EPYC), summing to 29 s.", "r²SCAN relaxation (8 atoms, 405 k-points, 5 steps): 10 s on 4 vCPUs (AMD EPYC).", "r²SCAN single point with band energies (8 atoms, 405 k-points, bands at 168 k-points): 11 s on 4 vCPUs (AMD EPYC).", "Together these used 4.1 vCPU-minutes."]}}